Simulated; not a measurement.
{"formula": "Ca8Fe3N8", "space_group": "C2/m", "property": "magnetic moments under pressure", "method": {"name": "r²SCAN, from cells of slightly less and more volume with the shape and atoms relaxed, at 0 K", "program": "dft", "known_error": "In our tests of r²SCAN on three strongly magnetic metals, the net moment's fall with pressure was within 12% of the measured one in two of them, but three times too small in YFe₂, and in 29 crystals whose d ln m/d ln V was 1 or more, another meta-GGA found no magnetic order in half, and typically differed by a factor of two in the rest."}, "notes": ["The remaining notes are on the crystal's structure and ground state.", "r²SCAN can give a metal moments that are too large, or that the real one lacks, and can choose the wrong order."], "caution": "The crystal's structure or ground state is in some doubt; see the notes after the results.", "structure": {"cell": {"a": 17.786, "b": 4.969, "c": 7.073, "beta": 106.24}, "sites": [["Ca", "4i", 0.0919, 0, 0.4679], ["Ca", "4i", 0.1669, 0, 0.97], ["Ca", "4i", 0.3015, 0, 0.6914], ["Ca", "4i", 0.4694, 0, 0.2432], ["Fe", "2a", 0, 0, 0], ["Fe", "4i", 0.312, 0, 0.2928], ["N", "4i", 0.0302, 0, 0.7719], ["N", "4i", 0.2198, 0, 0.331], ["N", "4i", 0.3231, 0, 0.0581], ["N", "4i", 0.3955, 0, 0.4948]], "relaxed_in": "r²SCAN", "starting_structure": "a calculated one from the Materials Project"}, "values": {"log_moment_slope_with_log_volume": 0.24, "hydrostatic_bulk_modulus_GPa": 81.7}, "ground_state": {"method": "r²SCAN", "program": "dft", "energy_above_hull_meV_per_atom": 7, "magnetic_order": "ferrimagnetic"}, "notes_on_the_results": {"notes": ["With 2% less and more volume (steps of 0.02 in ln V), and the shape and atoms relaxed, in the same magnetic order, the pressure changes by +1.72 and −1.55 GPa, which is a bulk modulus of 81.7 GPa. Each 1% of volume changes a by 0.48%, b by 0.24% and c by 0.32%, and the angles too.", "The integral of the spin density's size, which is 0.48 μB per atom, changes by −0.50% when squeezed and by +0.48% when stretched, so d ln m/d ln V is 0.24. The net moment doesn't change.", "The remaining notes are on the crystal's structure and ground state.", "The ground state's bands, in r²SCAN, touch or overlap only slightly, and that functional can close a real gap."]}, "run_times": {"this_property": ["r²SCAN relaxation in a fixed cell, 7 runs (19 atoms, 336 k-points, spin-polarised): from 95 s (3 steps) to 3.4 min (5 steps) on 16 vCPUs (Intel Xeon), summing to 16 min."]}}